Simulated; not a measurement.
{"formula": "Rb4Ce3HfSe8", "space_group": "R-3m", "property": "relaxed structure and formation energy", "method": {"name": "r²SCAN+rVV10", "program": "dft"}, "notes": ["A learned potential took the relaxation's first steps, and DFT finished it. No distortion of lower symmetry was looked for, except any that an order of spins or orbitals brings, so the crystal may be unstable against one.", "The values with spin–orbit coupling rest on a further run, with no atom moved and the spins started along c. All the others leave it out.", "The hull is built from a list of measured and predicted phases of these elements, in the same method. Most of those were relaxed by a learned potential and then loosely by DFT, which in a few left the potential's cell as it was.", "In our tests the cohesive energies of 22 transition metals missed by 0.4 eV per atom on average, and a compound carries its elements' errors in proportion.", "The states at the Fermi level are averaged over about 0.1 eV.", "A label such as Rb1 counts that element's sites, in the structure's order.", "The formation energy is relative to bcc Rb, fcc Ce, hcp Hf and trigonal Se.", "Our list of phases has no other structure of this formula, so none was compared.", "r²SCAN leaves the 4f electron of trivalent Ce at the Fermi level, which can make an insulator a metal. A partly filled 4f shell has several states in r²SCAN, and a calculation can end in one that is up to 0.1 eV per atom above the lowest.", "r²SCAN+rVV10 can give a metal moments that are too large, or that the real one lacks, and can choose the wrong order.", "The moment on Ce is the spin alone, without the orbital moment, which opposes the spin and is usually larger."], "caution": "Some of these results are doubtful; see the notes after them.", "structure": {"cell": {"a": 8.531, "c": 23.717}, "sites": [["Rb", "3a", 0, 0, 0], ["Rb", "9e", 0.5, 0, 0], ["Ce", "9d", 0.5, 0, 0.5], ["Hf", "3b", 0, 0, 0.5], ["Se", "6c", 0, 0, 0.2365], ["Se", "18h", 0.1538, 0.8462, 0.5656]], "relaxed_in": "r²SCAN+rVV10", "before_relaxation": {"source": "a calculated one from the Alexandria database", "space_group": "R-3m", "cell": {"a": 8.56, "c": 24.074}, "sites": [["Rb", "3a", 0, 0, 0], ["Rb", "9e", 0.5, 0, 0], ["Ce", "9d", 0.5, 0, 0.5], ["Hf", "3b", 0, 0, 0.5], ["Se", "6c", 0, 0, 0.2352], ["Se", "18h", 0.1548, 0.8452, 0.5647]]}}, "values": {"formation_energy_eV_per_atom": -1.847, "energy_above_hull_meV_per_atom": 46, "cohesive_energy_eV_per_atom": 4.64, "band_gap_eV": 0.0, "states_at_fermi_level_per_eV_per_atom": 0.48, "unenhanced_sommerfeld_coefficient_mJ_per_K2_per_mol_of_atoms": 1.14, "density_g_per_cm3": 5.24, "volume_Å3_per_atom": 31.14, "magnetic_order": "ferromagnetic", "kind_of_order_is_decided_in_this_method": false, "net_moment_μB_per_formula_unit": 3.86, "formation_energy_with_spin_orbit_eV_per_atom": -1.844, "band_gap_with_spin_orbit_eV": 0.0, "states_at_fermi_level_with_spin_orbit_per_eV_per_atom": 0.48, "dimensions_of_bonding": 3, "is_polar": false, "nearest_neighbours_Å": {"Hf–Se": 2.75, "Ce–Se": 2.97, "Rb–Se": 3.37}, "neighbours": {"Rb1": "6 Se at 3.57 Å [RbSe₆ octahedron, angles 80 to 100°]", "Rb2": "6 Se at 3.37 Å [RbSe₆ octahedron, angles 71 to 109°]", "Ce": "6 Se (2 at 2.97 and 4 at 3.00 Å) [CeSe₆ octahedron, angles 80 to 100°]", "Hf": "6 Se at 2.75 Å [HfSe₆ octahedron]", "Se1": "3 Ce at 2.97 Å and 3 Rb at 3.37 Å", "Se2": "1 Hf at 2.75 Å, 2 Ce at 3.00 Å and 3 Rb (2 at 3.37 and 1 at 3.57 Å)"}, "lowest_mixture_of_other_formulas": [{"formula": "RbCeSe2", "space_group": "R-3m", "share_of_atoms": 0.75, "formation_energy_eV_per_atom": -2.017, "structure_is_from": "the Materials Project"}, {"formula": "Rb2HfSe3", "space_group": "Pnma", "share_of_atoms": 0.188, "formation_energy_eV_per_atom": -1.569, "structure_is_from": "Alexandria"}, {"formula": "HfSe", "space_group": "P-6m2", "share_of_atoms": 0.062, "formation_energy_eV_per_atom": -1.375, "structure_is_by_analogy": true}], "energy_above_that_mixture_meV_per_atom": 46}, "notes_on_the_results": {"notes": ["Through its 6 Se, Ce shares edges with 4 Ce and 2 Hf. Through its 6 Se, Hf shares edges with 6 Ce. That count leaves out Rb.", "The magnetic order is undecided, since the lowest states are too close to rank with confidence."], "on_the_method": {"known_error": "On compounds with a large volume per atom in our tests, it missed measured formation enthalpies by 0.06 eV per atom and volumes by 1.7% on average. Its competing phases and elements may have used any of our builds. Put on one zero, their energies agreed within 0.13 meV per atom in nine of ten, but about one magnetic run in fifty ended in another state."}}, "run_times": {"relaxation_and_ground_state": ["The learned potential PET-MAD, first guess at the structure, which DFT may not use (16 atoms): 9 s on 4 vCPUs (Intel Xeon).", "r²SCAN+rVV10 single point (16 atoms, 25 k-points, spin-polarised): 10 min on 4 vCPUs (AMD EPYC).", "r²SCAN+rVV10 single point, 14 runs (spin-polarised): from 22 s to 4.3 min (both of those: 16 atoms, 50 k-points, light settings) on 16 vCPUs, summing to 27 min.", "r²SCAN+rVV10 relaxation (16 atoms, 108 k-points, spin-polarised, 6 steps): 5.5 min on 16 vCPUs (Intel Xeon).", "r²SCAN+rVV10 single point (16 atoms, 100 k-points, light settings): 7 s on 16 vCPUs (AMD EPYC).", "r²SCAN+rVV10 single point with band energies, 2 runs (16 atoms, 8×8×8 k-mesh, spin-polarised): 6.8 min (bands at 3 k-points) and 9.5 min (bands at 65 k-points) on 16 vCPUs (Intel Xeon).", "r²SCAN+rVV10 single point with density of states (16 atoms, 50 k-points, 400-point k-mesh for the density of states, spin-polarised): 96 s on 16 vCPUs (AMD EPYC).", "r²SCAN+rVV10+SOC single point with density of states (16 atoms, 50 k-points, 400-point k-mesh for the density of states): 10 min on 16 vCPUs (Intel Xeon).", "Together these used 17 vCPU-hours."]}}